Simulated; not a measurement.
{"formula": "Pd2BiAs", "space_group": "R-3m", "property": "Bader charges", "method": {"name": "r²SCAN, with Bader's analysis of the density", "program": "our DFT code", "known_error": "In our tests on over 100 crystals, our DFT code's and VASP's mean charges of an element differed by 0.01 e in the median, and by about 0.3 e at most, in perchlorates, where our DFT code's match a calculation with all the electrons."}, "notes": ["A Bader charge is not an oxidation state: in a salt it's usually smaller, and in an alloy it also counts how the atoms share the space.", "Our own script averages the atoms' charges, and gives any maximum of the density on a bond between two like atoms of a non-metal or metalloid to those atoms.", "Electrons between the atoms, as in an electride, count as an atom's unless the density has a maximum there.", "The values leave out spin–orbit coupling."], "values": {"mean_charges_e": {"Pd": -0.27, "Bi": 0.54, "As": 0.0}, "mean_basin_volumes_Å3": {"Pd": 18.2, "Bi": 25.6, "As": 17.5}}, "structure": {"cell": {"a": 4.18, "c": 15.753}, "sites": [["Pd", "6c", 0, 0, 0.2174], ["Bi", "3a", 0, 0, 0], ["As", "3b", 0, 0, 0.5]], "relaxed_in": "r²SCAN", "starting_structure": "a calculated one from the Alexandria database"}, "ground_state": {"method": "r²SCAN", "program": "our DFT code", "energy_above_hull_meV_per_atom": 124, "magnetic_order": "none"}, "notes_on_the_results": {"notes": ["The remaining notes are on the crystal's structure and ground state.", "Another structure of this formula, one from Alexandria in space group P2_1/c, lies 98 meV per atom below the crystal."]}, "run_times": {"this_property": ["Our DFT code, r²SCAN single point with Bader charges (4 atoms, 2,560 k-points): 31 s on 4 vCPUs (Intel Xeon)."]}}